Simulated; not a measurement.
{"formula": "SnGe4O9", "space_group": "C2", "property": "lattice thermal conductivity", "of": {"temperature_K": 300}, "method": {"name": "the phonons' Boltzmann equation by relaxation times, with three-phonon and isotope scattering, and wave-like tunnelling between branches, on forces from r²SCAN", "program": "The DFT code and phono3py 4.13, with our own scripts for the force constants", "known_error": "In our tests near 300 K, some in PBEsol, crystals that were too anharmonic for this method or had imaginary modes came out at 0.3 to 4 times the measured value."}, "notes": ["The crystal is taken as perfectly ordered, and any mixing of its elements on one kind of site, as in a solid solution, would usually lower the conductivity, and greatly if their masses differ widely.", "An element's sites are numbered in the order in which the structure lists them.", "Wavevectors q are in the reciprocal axes of the conventional cell.", "The values leave out spin–orbit coupling.", "The remaining notes are on the crystal's structure and ground state.", "The gap in r²SCAN is typically 20 to 30% too narrow, by our tests."], "caution": "Some of these results are doubtful; see the notes after them.", "structure": {"cell": {"a": 7.385, "b": 11.504, "c": 4.645, "beta": 114.76}, "sites": [["Sn", "2a", 0, 0, 0], ["Ge", "2a", 0, 0.708, 0], ["Ge", "2b", 0, 0.5318, 0.5], ["Ge", "4c", 0.2198, 0.3108, 0.3185], ["O", "2a", 0, 0.2709, 0], ["O", "4c", 0.1059, 0.8385, 0.8445], ["O", "4c", 0.1307, 0.5981, 0.8642], ["O", "4c", 0.1983, 0.4434, 0.4966], ["O", "4c", 0.22, 0.7045, 0.3933]], "relaxed_in": "r²SCAN", "starting_structure": "a calculated one from the Open Quantum Materials Database"}, "values": {"conductivity_W_per_m_K": null}, "ground_state": {"method": "r²SCAN", "program": "dft", "energy_above_hull_meV_per_atom": 73, "magnetic_order": "none"}, "notes_on_the_results": {"notes": ["The conductivity isn't settled, since the fitted force constants give imaginary phonons, among them one of 8i cm⁻¹ at q = (0, 1/3, 0) (in the Brillouin zone of C2), moving the atoms mostly along a, with 42% of its kinetic energy on Ge (21% on Ge3 and 11% on Ge2), 37% on Sn and 21% on O, which may be the fit's error or a real instability.", "With the imaginary modes simply left out, phono3py gives 2.7 W/(m K) at 300 K, as a mean over directions, with principal values from 2.0 to 3.6. That is by relaxation times and tunnelling, and without four-phonon scattering. It may be far off, and counts as no value. In our test in DFT, five real crystals with modes of up to 110i cm⁻¹ came out at 0.3 to 1.9 times their measured conductivities.", "A separate calculation of its harmonic spectrum, by frozen waves, found no imaginary mode at its own wavevectors."]}, "run_times": {"this_property": ["Drawing of randomly displaced supercells: 4 s on 4 vCPUs (Intel Xeon).", "r²SCAN single point, 98 runs: from 11 s (42 atoms, 4 k-points) to 33 s (70 atoms, 4 k-points) on 4 vCPUs (AMD EPYC), summing to 35 min.", "r²SCAN single point, 48 runs: from 9 s (56 atoms, 2×2×2 k-mesh) to 19 s (70 atoms, 2×2×2 k-mesh) on 16 vCPUs (AMD EPYC), summing to 9.6 min.", "r²SCAN DFPT permittivity and Born charges with their ground state (14 atoms, 54 k-points, further k-points of its own for the field's response): 11 s on 16 vCPUs (AMD EPYC).", "phono3py, harmonic phonons, after a fit of force constants to given forces (14 atoms, 770 q-points): 4.8 min on 16 vCPUs (AMD EPYC).", "phono3py, phonon Boltzmann transport by relaxation times with three-phonon scattering, after a fit of force constants to given forces (14 atoms, 770 q-points): 9.3 min on 16 vCPUs (AMD EPYC).", "Together these used 8.7 vCPU-hours."]}}